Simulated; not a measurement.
{"formula": "Ca3GaSb3", "space_group": "Cmce", "property": "electric field gradients and quadrupole couplings", "method": {"name": "r²SCAN+rVV10", "program": "dft", "known_error": "In our tests on 74 crystals, 83 quadrupole couplings of various elements lay typically 10% from the measured ones, and within 25% four times in five, though small ones can be far off."}, "notes": ["The gradients are for atoms at rest. Vzz is the tensor's principal value of largest size. A coupling is the size of eQVzz/h, for the isotope's tabulated quadrupole moment Q (Stone, IAEA, INDC(NDS)-0833, 2021). A site's number counts its element's sites in the structure's order.", "Spin–orbit coupling is left out, which can move the gradients at and beside Sb. In our tests it moved some heavy elements' by next to nothing, and Bi's in Bi₂Se₃ by over half.", "The remaining notes are on the crystal's structure and ground state.", "The ground state's band edges weren't searched for again with spin–orbit coupling, so its gap with that may be too wide. The ground state's two gaps alone don't show whether spin–orbit coupling has inverted the bands."], "caution": "Some of these results are doubtful; see the notes after them.", "structure": {"cell": {"a": 19.728, "b": 6.582, "c": 12.894}, "sites": [["Ca", "8f", 0, 0.1981, 0.1411], ["Ca", "16g", 0.1768, 0.2056, 0.8733], ["Ga", "8d", 0.4111, 0, 0], ["Sb", "8f", 0, 0.2179, 0.3859], ["Sb", "16g", 0.1626, 0.2263, 0.6274]], "relaxed_in": "r²SCAN+rVV10", "starting_structure": "a calculated one from the Alexandria database"}, "values": {"sites": {"Ca1": {"Vzz_1e21_V_per_m2": -0.78, "asymmetry": 0.98, "isotope": "43Ca", "quadrupole_coupling_size_MHz": 0.766, "highest_NQR_line_MHz": 0.147}, "Ca2": {"Vzz_1e21_V_per_m2": 0.91, "asymmetry": 0.69, "isotope": "43Ca", "quadrupole_coupling_size_MHz": 0.902, "highest_NQR_line_MHz": 0.184}, "Ga": {"Vzz_1e21_V_per_m2": -2.01, "asymmetry": 0.44, "isotope": "69Ga", "quadrupole_coupling_size_MHz": 8.32, "highest_NQR_line_MHz": 4.29}, "Sb1": {"Vzz_1e21_V_per_m2": -23.9, "asymmetry": 0.59, "Vzz_axis": "at 89° to its shortest bond (to Ga)", "isotope": "121Sb", "quadrupole_coupling_size_MHz": 313, "highest_NQR_line_MHz": 88.8}, "Sb2": {"Vzz_1e21_V_per_m2": 23.7, "asymmetry": 0.18, "Vzz_axis": "towards a neighbouring Ga", "isotope": "121Sb", "quadrupole_coupling_size_MHz": 311, "highest_NQR_line_MHz": 92.8}}}, "ground_state": {"method": "r²SCAN+rVV10", "program": "dft", "energy_above_hull_meV_per_atom": 16, "magnetic_order": "none"}, "notes_on_the_results": {"notes": ["By Löwdin's projections, Sb1's p orbital along the axis of Vzz holds 1.51 electrons, and the two across it 1.18 each on average; Sb2's p orbital along the axis of Vzz holds 1.13 electrons, and the two across it 1.47 each on average. These counts move charge from anions to cations, so they compare only between sites with like neighbours, and to about 0.03 electron. In our tests such counts followed large changes of a gradient, but not always those of about 10%.", "Where the asymmetry is near 1, Vzz's sign and axis say little.", "The remaining notes are on the crystal's structure and ground state.", "Another structure of this formula, one built by analogy with a form of Ca₃AlSb₃, in space group Pnma, lies 14 meV per atom below the crystal.", "In r²SCAN+rVV10, a gap as narrow as this crystal's is often half the real one, or less."]}, "run_times": {"this_property": ["r²SCAN+rVV10 single point with electric field gradients (28 atoms, 48 k-points): 31 s on 16 vCPUs (Intel Xeon).", "r²SCAN+rVV10 single point (28 atoms, 48 k-points): 22 s on 16 vCPUs (AMD EPYC).", "Together these used 14 vCPU-minutes."]}}